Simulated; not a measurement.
{"formula": "K2LiRhBr6", "space_group": "P-3m1", "property": "relaxed structure and formation energy", "method": {"name": "r²SCAN+rVV10", "program": "dft"}, "notes": ["The hull is built from a list of measured and predicted phases of these elements, in the same method. Most of those were relaxed by a learned potential and then loosely by DFT, which in a few left the potential's cell as it was.", "In our tests the cohesive energies of 22 transition metals missed by 0.4 eV per atom on average, and a compound carries its elements' errors in proportion.", "The formation energy is relative to bcc K, bcc Li, fcc Rh and solid Br₂.", "Our list of phases has no other structure of this formula, so none was compared.", "In our tests on compounds of Rh, Ir, Pd, Pt or Au with oxygen or a halogen, the gap in r²SCAN+rVV10 was typically 30 to 50% narrower than HSE06's, which may itself be too wide."], "values": {"formation_energy_eV_per_atom": -1.358, "energy_above_hull_meV_per_atom": 6, "cohesive_energy_eV_per_atom": 3.18, "band_gap_eV": 1.66, "gap_is_direct": false, "least_direct_gap_eV": 1.71, "density_g_per_cm3": 3.92, "volume_Å3_per_atom": 28.26, "magnetic_order": "none", "dimensions_of_bonding": 3, "is_polar": false, "nearest_neighbours_Å": {"Rh–Br": 2.5, "Li–Br": 2.66, "K–Br": 3.45}, "neighbours": {"K": "9 Br (3 at 3.45 and 6 at 3.60 Å) [3 more Br at 4.18 Å]", "Li": "6 Br at 2.66 Å [LiBr₆ octahedron, angles 83 to 97°]", "Rh": "6 Br at 2.50 Å [RhBr₆ octahedron]", "Br": "1 Rh at 2.50 Å, 1 Li at 2.66 Å and 3 K (1 at 3.45 and 2 at 3.60 Å)"}, "shortest_distances_of_other_pairs_Å": {"Li–Rh": 3.16}, "lowest_mixture_of_other_formulas": [{"formula": "K3RhBr6", "space_group": "P2_1/c", "share_of_atoms": 0.667, "formation_energy_eV_per_atom": -1.413, "structure_is_by_analogy": true}, {"formula": "LiBr", "space_group": "Fm-3m", "share_of_atoms": 0.2, "formation_energy_eV_per_atom": -1.736, "structure_is_from": "the Materials Project"}, {"formula": "RhBr3", "space_group": "C2/m", "share_of_atoms": 0.133, "formation_energy_eV_per_atom": -0.563, "structure_is_from": "the Materials Project"}], "energy_above_that_mixture_meV_per_atom": 6}, "structure": {"cell": {"a": 7.183, "c": 6.324}, "sites": [["K", "2d", "1/3", "2/3", 0.2992], ["Li", "1a", 0, 0, 0], ["Rh", "1b", 0, 0, 0.5], ["Br", "6i", 0.1634, 0.8366, 0.7293]], "relaxed_in": "r²SCAN+rVV10", "before_relaxation": {"source": "a calculated one, made by putting other elements into a structure from the Materials Project or the Crystallography Open Database and relaxing it with the learned potential PET-OMat", "space_group": "P-3m1", "cell": {"a": 7.438, "c": 6.592}, "sites": [["K", "2d", "1/3", "2/3", 0.3324], ["Li", "1a", 0, 0, 0], ["Rh", "1b", 0, 0, 0.5], ["Br", "6i", 0.1576, 0.8424, 0.7257]]}}, "notes_on_the_results": {"notes": ["DFT reaches this structure both by itself and after a learned potential has taken the relaxation's first steps. No distortion of lower symmetry was looked for, except any that an order of spins or orbitals brings, so the crystal may be unstable against one.", "Through its 6 Br, Li shares faces with 2 Rh. Through its 6 Br, Rh shares faces with 2 Li. That count leaves out K.", "No moments survive from a start with parallel spins.", "The band gap is indirect, from M to L. The least direct gap lies at L."], "on_the_method": {"known_error": "On compounds with a large volume per atom in our tests, it missed measured formation enthalpies by 0.06 eV per atom and volumes by 1.7% on average. Its competing phases and elements may have used any of our builds. Put on one zero, their energies agreed within 0.13 meV per atom in nine of ten, but about one magnetic run in fifty ended in another state."}}, "run_times": {"relaxation_and_ground_state": ["r²SCAN+rVV10 single point, 3 runs (10 atoms): from 17 s (162 k-points) to 24 s (48 k-points, spin-polarised) on 4 vCPUs (Intel Xeon), summing to 64 s.", "r²SCAN+rVV10 relaxation, 2 runs (10 atoms, 5 steps): 14 s (3×3×3 k-mesh) and 17 s (48 k-points) on 4 vCPUs (Intel Xeon).", "r²SCAN+rVV10 single point with band energies, 3 runs (10 atoms, 48 k-points): from 17 s (bands at 38 k-points) to 19 s (bands at 41 k-points) on 4 vCPUs (Intel Xeon), summing to 53 s.", "Together these used 9.9 vCPU-minutes."]}}